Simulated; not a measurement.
{"formula": "Rb3AuF8", "space_group": "P6_3mc", "property": "orbital make-up of the electronic states", "method": {"name": "r²SCAN, with Löwdin's projections of the states", "program": "our DFT code", "known_error": "In our tests on 61 crystals, our DFT code and VASP agreed within 0.05 eV on a centre and 1 point on a share nine times in ten, but another choice of orbitals often changes a share by 10 to 60% of itself, and typically moves a centre by 0.1 eV, or by 0.3 for an early metal's d and 0.7 for a metal's p."}, "notes": ["Our DFT code projects the states on free atoms' orbitals, made orthogonal by Löwdin's method, and our own script averages over energy, so counts and shares are approximate.", "A shell's centre is the mean energy of the middle 80% of its filled states, over all its element's atoms, and its marks are the means around their 10% and 90% points. Its count includes its share of the bonds, so a formally empty shell has one too.", "What a shell has below the lowest energy that is counted, as in the 2s bands of N, O and F, is left out, so its count can be short.", "Energies are from the valence-band top, and states are counted down to −12 eV, or −17 for Rb 4p. A shell may have gaps between its marks, so its centre is a mean and needn't be a level. Weight in a distant band can pull a mark far out, and the centre too.", "The shares of the highest filled and the lowest empty state are means over any states that are degenerate with them. Those within 0.3 eV can differ, since a flatter band nearby can outweigh that state.", "The rest of the states lies in shells that aren't named, such as most elements' outer s, or in no orbital, as between the atoms. Most metals' empty p shells aren't projected on, so their neighbours' counts and shares take in part of that weight.", "These states are calculated without spin–orbit coupling, which would split Au 5d and Rb 4p."], "caution": "The crystal's structure or ground state is in some doubt; see the notes after the results.", "values": {"filled_shells": {"Rb 4p": {"electrons_per_atom": 6.0, "centre_eV": -8.11, "lower_mark_eV": -8.4, "upper_mark_eV": -7.7}, "Au 5d": {"electrons_per_atom": 7.9, "centre_eV": -7.26, "lower_mark_eV": -8.9, "upper_mark_eV": -2.8}, "F 2p": {"electrons_per_atom": 5.6, "centre_eV": -3.45, "lower_mark_eV": -7.0, "upper_mark_eV": -0.3}}, "shares_within_0.3_eV_of_the_valence_band_top_percent": {"F 2p": 96, "the rest": 4}, "shares_within_0.3_eV_of_the_conduction_band_bottom_percent": {"F 2p": 56, "Au 5d": 41, "the rest": 3}, "shares_of_the_highest_filled_state_percent": {"F 2p": 95, "the rest": 5}, "shares_of_the_lowest_empty_state_percent": {"F 2p": 55, "Au 5d": 41, "the rest": 3}}, "structure": {"cell": {"a": 8.288, "c": 7.324}, "sites": [["Rb", "6c", 0.1558, 0.8442, 0], ["Au", "2b", "1/3", "2/3", 0.4725], ["F", "2a", 0, 0, 0.254], ["F", "2b", "1/3", "2/3", 0.9691], ["F", "6c", 0.2206, 0.7794, 0.6137], ["F", "6c", 0.4449, 0.5551, 0.3288]], "relaxed_in": "r²SCAN", "starting_structure": "a calculated one from the Alexandria database"}, "ground_state": {"method": "r²SCAN", "program": "our DFT code", "energy_above_hull_meV_per_atom": 30, "magnetic_order": "none"}, "notes_on_the_results": {"notes": ["The highest energy at which Rb 4p holds most of the states is −7.81 eV, with no empty range between that and the next filled states.", "The remaining notes are on the crystal's structure and ground state.", "In r²SCAN, a gap as narrow as this crystal's is often half the real one, or less."]}, "run_times": {"this_property": ["Our DFT code, r²SCAN single point with density of states (24 atoms, 4×4×4 k-mesh, 8×8×8 k-mesh for the density of states): 1.9 min on 16 vCPUs (Intel Xeon)."]}}